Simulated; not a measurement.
{"formula": "Ac2FeSnO6", "space_group": "P2_1/c", "property": "Bader charges", "method": {"name": "r²SCAN+U (U = 2.5 eV on Fe), with Bader's analysis of the density", "program": "our DFT code", "known_error": "In our tests on over 100 crystals, our DFT code's and VASP's mean charges of an element differed by 0.01 e in the median, and by about 0.3 e at most, in perchlorates, where our DFT code's match a calculation with all the electrons."}, "notes": ["A Bader charge is not an oxidation state: in a salt it's usually smaller, and in an alloy it also counts how the atoms share the space.", "Our own script averages the atoms' charges, and gives any maximum of the density on a bond between two like atoms of a non-metal or metalloid to those atoms.", "The values leave out spin–orbit coupling.", "The remaining notes are on the crystal's structure and ground state.", "In our tests on oxides, the gap in r²SCAN with a U missed measured ones by 0.5 eV on average, and was about as often too wide as too narrow.", "r²SCAN+U can choose the wrong magnetic order, or give one to a crystal that really has none."], "values": {"mean_charges_e": {"Fe": 1.46, "Ac": 2.28, "Sn": 2.5, "O": -1.42}, "mean_basin_volumes_Å3": {"Fe": 9.3, "Ac": 20.7, "Sn": 9.6, "O": 13.2}}, "structure": {"cell": {"a": 5.836, "b": 5.902, "c": 9.951, "beta": 125.71}, "sites": [["Fe", "2a", 0, 0, 0], ["Ac", "4e", 0.2413, 0.04, 0.7497], ["Sn", "2d", 0.5, 0, 0.5], ["O", "4e", 0.1774, 0.2035, 0.4578], ["O", "4e", 0.2574, 0.7177, 0.4593], ["O", "4e", 0.3277, 0.0177, 0.2494]], "relaxed_in": "r²SCAN+U (U = 2.5 eV on Fe)", "starting_structure": "a calculated one from the Alexandria database"}, "ground_state": {"method": "r²SCAN+U", "program": "our DFT code", "energy_above_hull_meV_per_atom": 3, "magnetic_order": "antiferromagnetic"}, "run_times": {"this_property": ["Our DFT code, r²SCAN+U single point with Bader charges (20 atoms, 150 k-points, spin-polarised): 1.8 min on 16 vCPUs (Intel Xeon)."]}}